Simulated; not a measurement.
{"formula": "FeTe2O5Br", "space_group": "P2_1/c", "property": "a calculation that gave no result", "of": "relaxed structure and ground state", "method": {"name": "r²SCAN", "program": "VASP 6.6.1", "in_general": "The crystal is relaxed with density functional theory in VASP, a plane-wave PAW code, using r²SCAN, a meta-GGA functional, with spin. DFT starts from a learned potential's guess (PET-MAD or PET-OMat) where that lies near the starting structure, and from the starting structure too where the guess goes far. A few collinear magnetic orders are tried wherever a moment survives, and the relaxation keeps the starting symmetry unless such an order lowers it. All this is at 0 K, for perfectly ordered crystals, without zero-point energy, spin–orbit coupling, a Hubbard U or long-range dispersion forces. VASP gives the energies, forces and stresses, and our own optimiser moves the atoms and the cell, with the stress corrected for the finite cutoff."}, "notes": ["Its times may leave out other runs that it had begun."], "structure": {"relaxed_in": null, "starting_structure": "a measured one from the Crystallography Open Database", "before_relaxation": {"space_group": "P2_1/c", "cell": {"a": 13.396, "b": 6.597, "c": 14.29, "beta": 108.12}, "sites": [["Fe", "4e", 0.0621, 0.2052, 0.1437], ["Fe", "4e", 0.1178, 0.0015, 0.4757], ["Te", "4e", 0.1083, 0.6904, 0.2137], ["Te", "4e", 0.197, 0.5167, 0.5191], ["Te", "4e", 0.2802, 0.2119, 0.3582], ["Te", "4e", 0.3624, 0.0342, 0.6384], ["Br", "4e", 0.3824, 0.6451, 0.7782], ["Br", "4e", 0.4348, 0.7174, 0.0434], ["O", "4e", 0.0119, 0.2437, 0.2538], ["O", "4e", 0.037, 0.5127, 0.1031], ["O", "4e", 0.089, 0.7015, 0.4479], ["O", "4e", 0.0973, 0.5774, 0.6362], ["O", "4e", 0.111, 0.2134, 0.0186], ["O", "4e", 0.1872, 0.0172, 0.3778], ["O", "4e", 0.2097, 0.2294, 0.7245], ["O", "4e", 0.2108, 0.0527, 0.8921], ["O", "4e", 0.2281, 0.5882, 0.0908], ["O", "4e", 0.3348, 0.2381, 0.545]]}}, "notes_on_the_results": {"notes": ["It was stopped before it finished."]}, "run_times": {"this_calculation": ["The learned potential PET-OMat, first guess at the structure, which DFT may not use (72 atoms): 17 s on 4 vCPUs (AMD EPYC).", "VASP, r²SCAN single point, 9 runs (72 atoms, 9 k-points, light settings): from 19 min to 47 min (both of those: spin-polarised) on 16 vCPUs, summing to 4.7 h.", "The learned potential PET-OMat, finite-difference Hessian to precondition DFT's relaxation, 6 runs (72 atoms): 23 to 57 s each on 4 vCPUs (AMD EPYC), summing to 3.2 min.", "VASP, r²SCAN relaxation, 5 runs (72 atoms, spin-polarised): from 3.8 h (9 k-points, 7 steps) to 6.4 h (9 k-points, 8 steps) on 32 vCPUs, summing to 24 h.", "VASP, r²SCAN relaxation, unfinished (72 atoms, 24 k-points, spin-polarised): 5.0 h on 32 vCPUs (AMD EPYC).", "VASP, r²SCAN single point with band energies, unfinished (72 atoms, 24 k-points, spin-polarised): 10 h on 32 vCPUs (AMD EPYC).", "Together these used 1310 vCPU-hours."]}}